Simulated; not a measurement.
{"material": "amorphous B₆₀N₄₀ at 2.316 g/cm³", "family": "covalent amorphous films", "design": {"base": "B", "second": "N", "second_percent": 40, "third": null, "third_percent": 0, "fourth": null, "fourth_percent": 0, "packing": 69}, "nominal_atomic_percent": {"B": 60.0, "N": 40.0}, "method": "One cell of this glass, which learned potentials quenched from the melt and DFT then relaxed. One cell's values scatter about the glass's. Springs hindered gas molecules from forming while it was hot, and where there is Si they also hinder any O from bonding to C or H. The density is an input. So fast a quench leaves far more dangling bonds than a real film has, and the composition may really crystallise or unmix. VASP then calculated the cells in r²SCAN+rVV10 at one k-point, without spin. A learned potential proposes how the ions follow a strain or a field, and directions in which it slides are pinned. That can leave one cell's modulus a fifth too high. The moduli are Voigt's averages, an upper bound. Neighbours are counted within 0.4 Å of the sum of their covalent radii but not across four-membered rings, and their means are over the atoms other than hydrogen. The mean bond length averages each kind of bond's median, and leaves out bonds to hydrogen. The formation energy is from the elements' crystals and molecules, with no correction. The electrons' responses are plain r²SCAN's. The spectrum is of independent electrons on a finer mesh, with the empty bands raised by HSE06's shift. The index is at 633 nm, from ε∞ in a finite field, with that spectrum's dispersion.", "check_against_measurements": {"summary": "Against measurements on deposited films, at their measured densities, this method's mean error, and its root-mean-square error in a change, were: Young's modulus 15% high and 31% (9 cases, and 4 with no value); index 31% high and 76% (10 cases, and 7 with no value); dielectric constant κ 4% low and 23% (13 cases, and 1 with no value). Over amorphous materials of all sorts, they were 1% high and 2% for 50 bond lengths, and 1% high and 13% for 53 coordination numbers. The index did no better than predicting no change. No formation energy or thermal conductivity was compared.", "properties": {"Young's modulus": {"bar": "missed, with an error in a change of 31%, against a bar of 22% and 143% for predicting no change", "least_change_taken_as_resolved": "37%"}, "dielectric constant κ": {"bar": "missed, with an error in a change of 23%, against a bar of 15% and 40% for predicting no change", "least_change_taken_as_resolved": "27%"}, "mean bond length": {"bar": "missed, with an error in a change of 2.7% among films, against a bar of 2% and 22% for predicting no change", "least_change_taken_as_resolved": "4%"}, "mean coordination number": {"bar": "missed, with an error in a change of 13% (15% among films), against a bar of 10% and 69% for predicting no change", "least_change_taken_as_resolved": "17%"}}, "failed": {"refractive index": "an error in a change of 76%, against a bar of 3.5% and 18% for predicting no change"}}, "atoms_in_the_cell": {"B": 60, "N": 40}, "density_g_per_cm3": 2.316, "youngs_modulus_gpa": 217.888, "mean_coordination": 3.56, "mean_bond_length_angstrom": 1.556, "formation_energy_ev_per_atom": -0.647, "pressure_gpa": 1.741, "bulk_modulus_gpa": 163.431, "shear_modulus_gpa": 85.259, "failures": [], "structure_from_the_learned_potential": {"cubic_cell_side_angstrom": 9.534, "positions_angstrom": {"B": [[9.043, 3.006, 2.012], [2.48, 1.411, 5.581], [5.974, 0.406, 0.479], [1.179, 0.955, 3.497], [5.437, 4.228, 9.311], [7.261, 5.479, 5.139], [0.352, 8.059, 7.479], [7.428, 7.898, 7.122], [4.967, 4.466, 5.384], [2.743, 0.154, 4.41], [8.676, 0.503, 7.791], [2.72, 5.253, 5.576], [6.184, 7.634, 4.279], [8.286, 1.092, 0.611], [0.703, 4.381, 4.954], [8.46, 4.318, 5.094], [7.878, 2.916, 4.325], [2.633, 0.138, 9.014], [3.611, 4.784, 3.463], [2.989, 8.428, 6.943], [6.306, 5.507, 7.331], [0.118, 4.992, 3.395], [0.404, 9.175, 2.931], [4.934, 5.812, 9.256], [2.291, 2.618, 8.726], [6.646, 1.98, 4.88], [1.379, 2.582, 4.732], [3.604, 3.122, 1.453], [1.733, 4.049, 1.672], [9.256, 2.877, 5.516], [1.953, 8.079, 1.428], [1.112, 1.921, 0.555], [6.703, 1.65, 6.477], [8.412, 2.026, 7.035], [2.23, 6.917, 3.64], [8.614, 7.187, 4.002], [4.825, 2.188, 8.939], [4.233, 8.032, 0.656], [0.638, 1.151, 5.207], [8.633, 8.178, 9.531], [4.644, 8.008, 4.972], [5.318, 0.071, 3.553], [9.064, 7.29, 1.938], [7.083, 3.179, 7.355], [6.63, 8.205, 1.768], [8.64, 3.806, 6.935], [8.761, 6.118, 8.011], [1.561, 9.291, 5.676], [1.431, 8.301, 4.266], [5.103, 7.572, 7.275], [6.922, 1.807, 2.499], [8.206, 1.408, 5.386], [2.568, 1.81, 3.606], [1.049, 4.625, 7.308], [3.289, 6.029, 1.583], [3.278, 3.641, 7.226], [6.042, 0.483, 7.492], [9.028, 9.393, 5.398], [3.363, 1.286, 7.029], [4.738, 2.613, 3.457]], "N": [[2.128, 2.995, 0.746], [2.894, 8.7, 0.531], [6.349, 4.128, 8.152], [0.455, 4.083, 2.262], [6.054, 5.154, 5.845], [1.567, 8.292, 6.844], [9.27, 4.792, 7.862], [7.347, 6.803, 4.558], [6.309, 8.559, 3.157], [4.208, 6.576, 0.698], [4.686, 3.955, 3.988], [7.854, 7.632, 1.205], [7.017, 1.075, 1.282], [4.1, 9.092, 4.139], [7.915, 2.746, 2.844], [3.773, 2.409, 7.925], [4.811, 3.123, 0.52], [8.702, 8.782, 6.821], [6.181, 8.566, 7.284], [3.745, 4.446, 6.194], [4.039, 7.724, 6.261], [7.549, 6.479, 7.366], [5.519, 8.659, 0.843], [1.689, 1.204, 9.007], [9.231, 6.309, 3.025], [2.986, 5.814, 4.251], [9.28, 8.474, 4.182], [1.37, 5.235, 6.022], [5.837, 1.547, 3.593], [3.391, 0.038, 7.754], [9.306, 2.037, 0.965], [2.43, 6.971, 2.22], [5.613, 1.031, 8.782], [9.454, 7.303, 8.663], [5.24, 6.36, 8.008], [0.531, 8.365, 1.682], [3.134, 4.598, 2.04], [3.644, 2.184, 2.636], [8.485, 0.061, 9.126], [1.996, 3.716, 7.808]]}}, "structure_relaxed_by_dft": {"cubic_cell_side_angstrom": 9.534, "positions_angstrom": {"B": [[9.088, 3.042, 2.036], [2.465, 1.31, 5.561], [6.004, 0.479, 0.458], [1.166, 0.954, 3.513], [5.486, 4.223, 9.304], [7.19, 5.556, 5.165], [0.365, 8.033, 7.502], [7.44, 7.879, 7.11], [4.901, 4.509, 5.388], [2.701, 0.099, 4.329], [8.667, 0.493, 7.779], [2.637, 5.266, 5.567], [6.181, 7.693, 4.273], [8.313, 1.135, 0.612], [0.432, 4.659, 5.058], [8.122, 4.206, 5.393], [7.92, 2.897, 4.365], [2.657, 0.123, 9.005], [3.583, 4.747, 3.462], [3.002, 8.413, 6.973], [6.261, 5.525, 7.338], [0.184, 5.07, 3.373], [0.412, 9.17, 2.922], [5.031, 5.835, 9.337], [2.323, 2.6, 8.739], [6.67, 1.925, 4.901], [1.339, 2.423, 4.666], [3.655, 3.116, 1.435], [1.791, 4.045, 1.682], [9.309, 2.883, 5.462], [1.948, 8.045, 1.393], [1.147, 1.914, 0.575], [6.866, 1.561, 6.486], [8.476, 2.027, 7.056], [2.148, 6.856, 3.573], [8.563, 7.182, 3.946], [4.864, 2.201, 8.872], [4.268, 8.059, 0.662], [0.642, 1.11, 5.303], [8.618, 8.209, 0.003], [4.624, 8.038, 4.972], [5.286, 0.075, 3.518], [9.066, 7.291, 1.873], [7.06, 3.208, 7.216], [6.622, 8.248, 1.748], [8.667, 3.786, 6.979], [8.732, 6.093, 8.043], [1.539, 9.171, 5.639], [1.361, 8.23, 4.242], [5.1, 7.56, 7.282], [6.95, 1.86, 2.501], [8.281, 1.427, 5.386], [2.57, 1.835, 3.618], [1.042, 4.632, 7.396], [3.347, 6.03, 1.587], [3.268, 3.661, 7.228], [6.137, 0.439, 7.485], [9.074, 9.328, 5.392], [3.378, 1.252, 7.01], [4.759, 2.628, 3.464]], "N": [[2.159, 2.989, 0.758], [2.91, 8.662, 0.503], [6.32, 4.109, 8.072], [0.534, 4.108, 2.296], [5.959, 5.253, 5.844], [1.582, 8.274, 6.898], [9.262, 4.764, 7.949], [7.312, 6.835, 4.534], [6.29, 8.588, 3.141], [4.336, 6.603, 0.805], [4.679, 3.961, 4.006], [7.837, 7.663, 1.199], [7.039, 1.144, 1.284], [4.058, 9.068, 4.089], [7.945, 2.799, 2.873], [3.786, 2.405, 7.867], [4.832, 3.116, 0.472], [8.716, 8.75, 6.808], [6.19, 8.537, 7.275], [3.674, 4.479, 6.184], [4.041, 7.711, 6.253], [7.544, 6.458, 7.362], [5.525, 8.74, 0.829], [1.725, 1.195, 9.027], [9.167, 6.301, 2.954], [2.876, 5.745, 4.217], [9.241, 8.452, 4.132], [1.29, 5.25, 6.07], [5.853, 1.559, 3.623], [3.441, 0.021, 7.759], [9.335, 2.079, 0.975], [2.393, 6.91, 2.161], [5.687, 1.079, 8.73], [9.429, 7.289, 8.686], [5.212, 6.37, 8.061], [0.539, 8.38, 1.654], [3.194, 4.588, 2.017], [3.674, 2.183, 2.639], [8.492, 0.089, 9.127], [2.003, 3.725, 7.844]]}}, "run_times": ["melt and quenches on learned NEPs in LAMMPS, and an anneal on PET-MAD-S 1.6, 6 runs (100 atoms): 5,758 to 7,219 s each on 4 vCPUs (AMD EPYC).", "r²SCAN+rVV10 relaxation in VASP, 4 runs (100 atoms): 497 to 1,055 s each on 16 vCPUs (AMD EPYC).", "r²SCAN response to a field in VASP, 2 runs (100 atoms): 441 to 1,264 s each on 16 vCPUs (AMD EPYC, Intel Xeon).", "r²SCAN+rVV10 force constants in VASP, with no result: 351 s on 16 vCPUs (AMD EPYC).", "r²SCAN+rVV10 elastic constants in VASP, 4 runs (100 atoms): 628 to 2,399 s each on 16 vCPUs (AMD EPYC, Intel Xeon).", "HSE06 levels in VASP, 2 runs (100 atoms): 71 to 91 s each on 16 vCPUs (AMD EPYC).", "r²SCAN optical spectrum in VASP, 2 runs (100 atoms): 119 to 304 s each on 16 vCPUs (AMD EPYC).", "r²SCAN response to a field in VASP (again, by damped steps, as the Born charges had missed their sum rule) (100 atoms): 1,446 s on 16 vCPUs (Intel Xeon).", "r²SCAN+rVV10 force constants in VASP (100 atoms): 342 s on 16 vCPUs (Intel Xeon)."]}